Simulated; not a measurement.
{"formula": "RbTcH2Cl8", "space_group": "P-1", "property": "magnetic ground state among collinear orders", "method": {"name": "r²SCAN+rVV10", "program": "dft", "known_error": "On oxides and halides that come out as metals without a U in our tests, it told rightly whether a magnet has a net moment or is an antiferromagnet in 25 of 44, and gave moments to 32 of 38 that have no magnetic order. Its competing phases and elements may have used any of our builds. Put on one zero, their energies agreed within 0.13 meV per atom in nine of ten, but about one magnetic run in fifty ended in another state."}, "notes": ["The moments are spins alone, and a site's is that within a sphere whose radius is about 0.4 of its atom's shortest bond. That holds only a third to three quarters of a 4d or 5d ion's spin.", "A label such as Cl2 counts that element's sites, in the structure's order.", "The polarisation is averaged over about 0.1 eV.", "Without a U, r²SCAN+rVV10 can turn an insulating oxide or halide with moments into a metal.", "r²SCAN+rVV10 can give a metal moments that are too large, or that the real one lacks, and can choose the wrong order."], "caution": "Some of these results are doubtful; see the notes after them.", "structure": {"cell": {"a": 5.989, "b": 5.964, "c": 8.885, "alpha": 76.62, "beta": 77.41, "gamma": 78.23}, "sites": [["Rb", "1a", 0, 0, 0], ["Tc", "1b", 0, 0, 0.5], ["H", "2i", 0.4717, 0.705, 0.2733], ["Cl", "2i", 0.0814, 0.2588, 0.6294], ["Cl", "2i", 0.1625, 0.2173, 0.2613], ["Cl", "2i", 0.3584, 0.7731, 0.5218], ["Cl", "2i", 0.5309, 0.6894, 0.1253]], "relaxed_in": "r²SCAN+rVV10", "starting_structure": "a calculated one from the Alexandria database"}, "values": {"magnetic_order": "ferromagnetic", "kind_of_order_is_decided_in_this_method": false, "net_moment_μB_per_formula_unit": 2.0, "magnetisation_T": 0.078, "site_moments_μB": {"Tc": 1.48, "Cl2": 0.05}, "spin_polarisation_at_fermi_level_percent": 100, "whole_band_gap_of_the_insulating_spin_eV": 1.56, "list_of_orders": [{"order": "parallel spins", "energy_meV_per_magnetic_atom": 0}, {"order": "spins opposed in none of the Tc–Tc pairs at 5.96 Å, none at 5.99 Å and all at 8.89 Å", "energy_meV_per_magnetic_atom": 0.1}, {"order": "spins opposed in none of the Tc–Tc pairs at 5.96 Å, half at 5.99 Å and all at 8.89 Å", "energy_meV_per_magnetic_atom": 12.4}, {"order": "spins opposed in none of the Tc–Tc pairs at 5.96 Å, all at 5.99 Å and none at 8.89 Å", "energy_meV_per_magnetic_atom": 18.5}, {"order": "spins opposed in all of the Tc–Tc pairs at 5.96 Å, none at 5.99 Å and all at 8.89 Å", "energy_meV_per_magnetic_atom": 38}]}, "ground_state": {"method": "r²SCAN+rVV10", "program": "dft", "energy_above_hull_meV_per_atom": 52}, "notes_on_the_results": {"notes": ["By their coarse meshes of k-points, the list's energies can be several meV off.", "The magnetic order is undecided, since the lowest states are too close to rank with confidence. One of them has opposed spins and no net moment, and the values are for another.", "This is the lowest state found from 14 collinear starts. The list's distances and energies, per Tc, are from rougher runs with fewer k-points, on the structure relaxed from parallel spins. With the full k-points, and relaxed only where that promised a gain, the best other state lies 0.1 meV per Tc higher. The list leaves out further states, from +18.7 up.", "It is a half-metal, with its gap in the minority spin."]}}